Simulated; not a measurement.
{"formula": "Bi3O3S", "space_group": "R-3", "property": "Bader charges", "method": {"name": "r²SCAN, with Bader's analysis of the density", "program": "our DFT code", "known_error": "In our tests on over 100 crystals, our DFT code's and VASP's mean charges of an element differed by 0.01 e in the median, and by about 0.3 e at most, in perchlorates, where our DFT code's match a calculation with all the electrons."}, "notes": ["A Bader charge is not an oxidation state: in a salt it's usually smaller, and in an alloy it also counts how the atoms share the space.", "Our own script averages the atoms' charges, and gives any maximum of the density on a bond between two like atoms of a non-metal or metalloid to those atoms.", "Electrons between the atoms, as in an electride, count as an atom's unless the density has a maximum there.", "The values leave out spin–orbit coupling."], "structure": {"cell": {"a": 6.926, "c": 20.397}, "sites": [["Bi", "18f", -0.0012, 0.3596, 0.0745], ["O", "18f", 0.0236, 0.7447, 0.7014], ["S", "6c", 0, 0, 0.1683]], "relaxed_in": "r²SCAN", "starting_structure": "a calculated one from the Alexandria database"}, "values": {"mean_charges_e": {"Bi": 1.58, "O": -1.22, "S": -1.07}, "mean_basin_volumes_Å3": {"Bi": 23.9, "O": 13.9, "S": 27.7}}, "ground_state": {"method": "r²SCAN", "program": "our DFT code", "energy_above_hull_meV_per_atom": 124, "magnetic_order": "none"}, "run_times": {"this_property": ["Our DFT code, r²SCAN single point with Bader charges (14 atoms, 7×7×7 k-mesh): 8 s on 16 vCPUs (AMD EPYC)."]}}